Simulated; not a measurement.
{"step": "Hf(NH2)CpCl2* → HfCp(NH)Cl2* + H*", "abbreviations": {"Cp": "cyclopentadienyl, C5H5"}, "face": "HfN(100)", "about": "Part of a network of reactions for the thermal atomic layer deposition of HfN on itself. The slab was cut from the crystal at rev-vdW-DF2's lattice (a = 4.529 Å), and is 6.9 Å thick, with its lowest 50% of atoms held and Hf and N outermost. In rev-vdW-DF2 it had the lowest surface energy of 6 endings with the film's own formula, of 6 low-index faces that aren't polar, each in its smallest cell. In rev-vdW-DF2's tests of this slab with Cl, CO and an adatom, a finer k-mesh than the energies' moved an energy of adsorption by up to 0.02 eV (1.1%), a wider cell (where the site was the same) by 0.01 eV (0.6%), and more held layers by 0.07 eV (3.0%), where the percentages are of those energies' mean size. Its low work function can bring the program's warning of density in the vacuum, but 7.5 Å more vacuum moved the energies of NH₃, NH₂ and Br by at most 0.001 eV (0.1% of their binding). Vibrations are taken on a rigid slab, so by the reduced mass the stretch of a bond to one of its N, other than H's, can be a quarter or more too low.", "method": "Plane-wave PAW DFT in our DFT code. rev-vdW-DF2 made the structures and vibrations, from starts that learned potentials proposed, and r²SCAN+rVV10, optB88-vdW and RPBE are single points on those structures. optB88-vdW is close kin to rev-vdW-DF2, so their agreement shows little, and RPBE has no dispersion, so it binds large fragments too weakly. A star marks what is adsorbed. Each fragment is alone in its cell on a clean face, where a film that grows is crowded and rough. Energies are electronic, with no zero-point energy unless they say so. The slab is Hf40N40, with its lowest 40 atoms held, in a cell of 1.03 nm² by 25 Å, with a dipole correction. Its k-mesh is 2×2 shifted for structures and 3×3 for energies, which are extrapolated from a Gaussian smearing of 0.2 eV. Each energy had a search for lower electronic states. rev-vdW-DF2's also tested for a magnet, and the other methods have spin only where it found one. Wavenumbers are with the slab held still, so by the reduced mass the stretch of a bond to one of its atoms is too low, by up to about half where that atom is much the lighter. Reactants and products are each at their lowest found, and apart, from runs that aren't among those timed here. Atoms count as bonded within 1.22 times the sum of their covalent radii plus 0.1 Å, and hollows of different stacking aren't told apart.", "search": "The learned potential PET-MAD began 18 scans and 40 guesses with the bonds half made, and refined the lowest, which it also tried at 24 other places. Another learned potential climbed from 32 copies of the lowest tops. DFT tried 3 of the lowest paths, and a lower one may exist. Moves between sites and conformers are taken to be faster than the step. One calculator jumped between all these structures, which is the likely cause of any warning on its trajectory's energy.", "known_errors": ["Against 15 barriers of small molecules on Ru, Rh, Ir and NiAl, derived from measurements (three are those of functionals that match molecular beams, one of them RPBE), the mean absolute error was 0.41 eV (46% of the mean size) in rev-vdW-DF2, 0.50 (55%) in r²SCAN+rVV10, 0.35 (39%) in optB88-vdW and 0.16 (18%) in RPBE. On average rev-vdW-DF2 put the 7 from the gas 0.56 eV (77%) too low, the 5 splittings on the surface 0.29 eV (31%) too low and the 3 recombinations 0.28 eV (22%) too high. In rev-vdW-DF2, 29 differences between them of over 0.2 eV (0.87 on average) were 58% off, and 86% had the right sign. So rev-vdW-DF2 missed our pass mark (0.2 eV and 25%, with differences under 50% off and 85% right in sign). RPBE met it. Trends between faces are barely tested. No measured case had a halogen, a precursor or a large ligand, or was on Mo or a silicide.", "In all 26 whole reactions that were checked against tabulated enthalpies (of metal halides, carbonyls and RuO₄), all four methods put the way from the gaseous precursor to the film too far uphill, by a mean 1.6 to 1.9 eV a molecule (47% to 57% of the mean size). Their spread doesn't show this error, and how it's shared among the steps is unknown.", "A random 162 steps were searched again on PET-MAD alone, about three times as hard and from another seed. In rev-vdW-DF2 its top was over 0.1 eV lower (about 14% of a typical barrier) in 24, and that much higher in 11. Only 10 of the lower ones were converged saddles that lead to the products, and those were at most 0.5 eV lower.", "As a test of the program alone, VASP made r²SCAN+rVV10 single points on the same structures for 1099 steps of smaller fragments without spin. Its barriers differed from our DFT code's by a mean 0.004 eV (0.6% of their mean size), and by at most 0.03."], "outcome": "The top is a saddle that was converged on DFT's forces, with a negative curvature along its mode. DFT relaxations from its two sides gave the structures before and after it. Those could stop at 0.05 eV/Å, so either may be a shelf and no true minimum.", "top_above_the_reactants_eV": {"rev-vdW-DF2": 1.34, "r²SCAN+rVV10": 1.31, "optB88-vdW": 1.31, "RPBE": 0.98, "range": "0.36 eV, 29% of their mean size (0.03 eV without RPBE)"}, "reaction_energy_eV": {"r²SCAN+rVV10": -0.27, "optB88-vdW": -0.2, "RPBE": -0.23, "signs": "agree"}, "rates": {"about": "By transition-state theory, at kT/h over the highest in free energy of the top and the two sides, with no tunnelling, diffusion or count of equivalent paths. Where two fragments meet, a constant is per site, and is to be multiplied by both coverages. The adsorbate's atoms vibrate harmonically on a rigid slab, with imaginary modes and those under 50 cm⁻¹ raised to that, which understates the entropy of what is loosely bound.", "°C": [200, 300, 400], "forward": {"rev-vdW-DF2_zero_point_change_to_the_top_eV": -0.15, "rev-vdW-DF2_prefactor_over_the_top_at_300_°C_per_s": "2.4e+13", "log10_rate_constant_per_s": {"rev-vdW-DF2": [0.7, 2.9, 4.5], "r²SCAN+rVV10": [0.9, 3.1, 4.7], "optB88-vdW": [0.9, 3.2, 4.7], "RPBE": [4.5, 6.1, 7.2], "range": [3.8, 3.2, 2.7], "range_without_RPBE": [0.2, 0.3, 0.2]}}, "backward": {"rev-vdW-DF2_zero_point_change_to_the_top_eV": 0.04, "rev-vdW-DF2_prefactor_over_the_top_at_300_°C_per_s": "1.3e+13", "log10_rate_constant_per_s": {"rev-vdW-DF2": [-2.0, 0.6, 2.5], "r²SCAN+rVV10": [-4.2, -1.2, 0.9], "optB88-vdW": [-3.4, -0.5, 1.5], "RPBE": [-0.2, 2.1, 3.8], "range": [4.0, 3.3, 2.9], "range_without_RPBE": [2.2, 1.8, 1.6]}}}, "in_rev-vdW-DF2": {"apart": {"Hf(NH2)CpCl2*": "Hf to 4 Hf and 1 N; C to 1 Hf; Cl to 1 Hf (×2); N to 1 Hf", "HfCp(NH)Cl2*": "Hf to 4 Hf and 1 N; C to 1 Hf; Cl to 1 Hf (×2); N to 1 Hf", "H*": "H to 1 Hf"}, "along_the_path": {"before": {"eV_against_the_top_on_the_structures_mesh": -1.27, "parting_N14–H16_Å": 1.02, "bonded": "Hf to 4 Hf and 1 N; C to 1 Hf; Cl to 1 Hf (×2); N to 1 Hf"}, "top": {"eV_against_the_top_on_the_structures_mesh": 0.0, "parting_N14–H16_Å": 1.36, "bonded": "Hf to 4 Hf and 1 N; Cl to 1 Hf (×2); N to 1 Hf"}, "after": {"eV_against_the_top_on_the_structures_mesh": -2.05, "parting_N14–H16_Å": 3.0, "bonded": "Hf to 4 Hf and 1 N; Cl to 1 Hf (×2); N to 1 Hf; H to 1 Hf"}}, "at_the_top": {"bonds_to_the_slab_Å": {"Hf1–N(s)": [2.52], "Hf1–Hf(s)": [3.23, 3.48, 3.56, 3.73], "Cl12–Hf(s)": [2.53], "Cl13–Hf(s)": [2.57], "N14–Hf(s)": [2.17]}, "own_bonds_Å": {"Hf1–C2": 2.51, "Hf1–C4": 2.51, "C2–C4": 1.42, "Hf1–C6": 2.52, "C4–C6": 1.42, "Hf1–C8": 2.53, "C6–C8": 1.42, "Hf1–C10": 2.53, "C2–C10": 1.42, "C8–C10": 1.42, "Hf1–Cl12": 2.7, "Hf1–Cl13": 2.67, "Hf1–N14": 2.07, "Hf1–H16": 1.97}, "bader_charge_e": -1.09, "bader_charges_e": {"Hf1": 1.85, "C2": -0.15, "C4": -0.15, "C6": -0.14, "C8": -0.16, "C10": -0.13, "Cl12": -0.73, "Cl13": -0.72, "N14": -1.28}, "work_function_eV": {"clean": 2.87, "with_it": 3.38}, "d_band_centre_of_the_bonded_atoms_when_clean_eV": 1.44, "largest_move_of_a_slab_atom_Å": 0.16, "wavenumbers_cm-1": "1385i 38 51 55 71 84 98 120 133 168 195 227 238 249 259 278 279 491 550 586 600 601 750 774 793 809 832 835 881 891 1007 1009 1054 1057 1075 1127 1250 1363 1369 1428 1432 1509 3131 3139 3150 3155 3165 3430", "structure_Å": "Hf1 0.00 0.00 2.61; C2 0.19 0.57 5.04; H3 -0.31 1.47 5.39; C4 -0.37 -0.73 4.98; H5 -1.38 -1.00 5.25; C6 0.62 -1.61 4.45; H7 0.48 -2.67 4.25; C8 1.79 -0.85 4.18; H9 2.73 -1.24 3.79; C10 1.52 0.49 4.56; H11 2.23 1.31 4.49; Cl12 -1.67 -2.12 2.47; Cl13 -2.39 1.19 2.56; N14 0.90 1.80 2.12; H15 1.42 2.41 2.75; H16 1.66 0.72 1.82; Hf(s) 0.66 2.21 0.00; Hf(s) 1.70 -0.92 0.01; Hf(s) -2.40 1.14 0.00; Hf(s) -1.38 -1.95 -0.04; N(s) -0.37 0.12 0.12"}}, "run_times": ["a search for a fragment's poses with the learned potential PET-MAD (96 atoms): 754 s on 16 vCPUs (AMD EPYC).", "a search for a step's saddles with the learned potential PET-MAD (96 atoms): 1,458 s on 16 vCPUs (AMD EPYC).", "rev-vdW-DF2 search for a saddle and its ends in our DFT code, with the learned potential PET-MAD choosing the steps, 2 runs (96 atoms): 1,485 to 1,599 s each on 16 vCPUs (Intel Xeon).", "rev-vdW-DF2 relaxation of a slab in our DFT code (80 atoms): 41 s on 16 vCPUs (AMD EPYC).", "rev-vdW-DF2 single point on a slab in our DFT code, with a search for lower electronic states, 3 runs (80 to 96 atoms): 50 to 641 s each on 16 vCPUs (AMD EPYC, Intel Xeon).", "r²SCAN+rVV10 single point on a slab in our DFT code, with a search for lower electronic states, 2 runs (80 to 96 atoms): 185 to 323 s each on 16 vCPUs (AMD EPYC, Intel Xeon).", "optB88-vdW single point on a slab in our DFT code, with a search for lower electronic states, 2 runs (80 to 96 atoms): 68 to 152 s each on 16 vCPUs (AMD EPYC, Intel Xeon).", "RPBE single point on a slab in our DFT code, with a search for lower electronic states, 2 runs (80 to 96 atoms): 60 to 226 s each on 16 vCPUs (AMD EPYC, Intel Xeon).", "searches for saddles and their ends with a learned potential, and not DFT (96 atoms): 6 s on one shared H100.", "rev-vdW-DF2 force constants of an adsorbate by finite differences in our DFT code, 3 runs (96 atoms): 762 to 1,020 s each on 16 vCPUs (AMD EPYC, Intel Xeon)."]}